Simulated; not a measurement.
{"formula": "La2Cu3In", "space_group": "Fmmm", "property": "relaxed structure and formation energy", "method": {"name": "r²SCAN", "program": "dft", "known_error": "On alloys and other crystals with few anions or none in our tests, it missed measured formation enthalpies by 0.05 eV per atom and volumes by 1.5% on average. Its competing phases and elements may have used any of our builds. Put on one zero, their energies agreed within 0.13 meV per atom in nine of ten, but about one magnetic run in fifty ended in another state."}, "notes": ["A learned potential took the relaxation's first steps, and DFT finished it. No distortion of lower symmetry was looked for, except any that an order of spins or orbitals brings, so the crystal may be unstable against one.", "The hull is built from a list of measured and predicted phases of these elements, in the same method. Most of those were relaxed by a learned potential and then loosely by DFT, which in a few left the potential's cell as it was.", "In our tests the cohesive energies of 22 transition metals missed by 0.4 eV per atom on average, and a compound carries its elements' errors in proportion.", "The states at the Fermi level are averaged over about 0.1 eV.", "A label such as La1 counts that element's sites, in the structure's order.", "The formation energy is relative to double hcp La, fcc Cu and tetragonal In.", "Our list of phases has no other structure of this formula, so none was compared."], "values": {"formation_energy_eV_per_atom": -0.244, "energy_above_hull_meV_per_atom": 87, "cohesive_energy_eV_per_atom": 3.9, "band_gap_eV": 0.0, "states_at_fermi_level_per_eV_per_atom": 0.91, "unenhanced_sommerfeld_coefficient_mJ_per_K2_per_mol_of_atoms": 2.14, "density_g_per_cm3": 6.95, "volume_Å3_per_atom": 23.23, "magnetic_order": "none", "dimensions_of_bonding": 3, "is_polar": false, "nearest_neighbours_Å": {"Cu–Cu": 2.48, "Cu–In": 2.63, "La–Cu": 3.12, "La–In": 3.3}, "neighbours": {"La1": "4 In at 3.30 Å, 8 Cu (4 at 3.30 and 4 at 3.31 Å) and 2 La at 4.04 Å", "La2": "10 Cu (4 at 3.12, 2 at 3.13 and 4 at 3.40 Å), 2 In at 3.33 Å and 1 La at 3.74 Å", "Cu1": "2 Cu at 2.51 Å, 1 In at 2.69 Å and 6 La (2 at 3.13 and 4 at 3.30 Å)", "Cu2": "2 Cu at 2.48 and 2.51 Å, 1 In at 2.63 Å and 6 La (2 at 3.12, 2 at 3.31 and 2 at 3.40 Å)", "In": "3 Cu (2 at 2.63 and 1 at 2.69 Å) and 6 La (4 at 3.30 and 2 at 3.33 Å)"}, "lowest_mixture_of_other_formulas": [{"formula": "LaCu2", "space_group": "P6/mmm", "share_of_atoms": 0.333, "formation_energy_eV_per_atom": -0.195, "structure_is_from": "the Materials Project"}, {"formula": "LaCu5", "space_group": "P6/mmm", "share_of_atoms": 0.333, "formation_energy_eV_per_atom": -0.137, "structure_is_from": "the Materials Project"}, {"formula": "LaIn", "space_group": "I4/mmm", "share_of_atoms": 0.333, "formation_energy_eV_per_atom": -0.66, "structure_is_from": "our own calculations"}], "energy_above_that_mixture_meV_per_atom": 87}, "structure": {"cell": {"a": 8.075, "b": 8.947, "c": 15.435}, "sites": [["La", "8f", 0.25, 0.25, 0.25], ["La", "8g", 0.2313, 0, 0], ["Cu", "8i", 0, 0, 0.1625], ["Cu", "16m", 0, 0.2428, 0.0804], ["In", "8i", 0, 0, 0.3365]], "relaxed_in": "r²SCAN", "before_relaxation": {"source": "a calculated one from the Alexandria database", "space_group": "Fmmm", "cell": {"a": 7.699, "b": 9.095, "c": 15.858}, "sites": [["La", "8f", 0.25, 0.25, 0.25], ["La", "8g", 0.234, 0, 0], ["Cu", "8i", 0, 0, 0.1632], ["Cu", "16m", 0, 0.2438, 0.0801], ["In", "8i", 0, 0, 0.3357]]}}, "notes_on_the_results": {"notes": ["No lower state came from starting with parallel or opposed spins."]}, "run_times": {"relaxation_and_ground_state": ["The learned potential PET-MAD, first guess at the structure, which DFT may not use (12 atoms): 16 s on 4 vCPUs (AMD EPYC).", "r²SCAN single point, 7 runs (12 atoms): from 20 s (128 k-points, light settings) to 68 s (128 k-points, spin-polarised, light settings) on 4 vCPUs (Intel Xeon), summing to 4.6 min.", "r²SCAN single point, 5 runs: from 9 s to 44 s (both of those: 24 atoms, 64 k-points, spin-polarised, light settings) on 16 vCPUs, summing to 1.8 min.", "r²SCAN relaxation (12 atoms, 147 k-points, 5 steps): 13 s on 16 vCPUs (Intel Xeon).", "r²SCAN single point with band energies (12 atoms, 189 k-points, bands at 137 k-points): 27 s on 16 vCPUs (Intel Xeon).", "Together these used 60 vCPU-minutes."]}}